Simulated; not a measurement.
{"property": "binding energies and charge levels of a defect pair", "host": "orthorhombic Si₂N₂O", "formula": "Si2N2O", "space_group": "Cmc2_1", "defect": "C on a site of N next to O on a site of N", "symbol": "C_N–O_N", "method": "The defects' values and the gaps are calculated by DFT, and not measured. The main ones are the hybrid HSE06's, with PBE0's and r²SCAN's beside them where those were obtained. The program is the DFT code, a plane-wave PAW code, at 420 eV, with one mean-value k-point in each supercell. In every functional the cell is held at r²SCAN's lattice, and the host's sites and the distances between them are r²SCAN's. At each charge r²SCAN relaxed many starts in the small cell (sites, bonds made or broken, spins and random moves), and the best of those in the main cell. HSE06 then relaxed the best few at the charges that might be stable, with further starts where a carrier might settle on one atom. PBE0, whose gap is wider, relaxed HSE06's lowest states again. Charged cells have Kumagai and Oba's correction (Phys. Rev. B 89, 195205), by our own code, with the static permittivity. Band edges are the perfect crystal's in the same functional, a hybrid's from a coarse mesh plus r²SCAN's change to a fine one, and they aren't shifted to the measured gap. A state of the pair counts only if its parts' own sites are within 1.33 times the shortest distance between such sites, or a guest that has left its site is itself that near. A charge that had seemed stable with them further apart had a second search, for nearest pairs alone. Some of the pair's states weren't run in PBE0 or the large cell. A hybrid's band edges have the atoms where its own relaxed perfect supercell has them. As a check of the size, r²SCAN's lowest structures were relaxed again in the large cell. There is no spin–orbit coupling, dispersion term or vibrational energy. Each run's spin is collinear and fixed. Open shells with no net spin were tried only on dangling bonds in a covalent crystal, or where some moments had turned over by themselves. Holes on separate anions were mostly tried only with parallel spins, so their net spin is undecided.", "known_error": "Against 60 measured levels of pairs, most of them in Si and none a deep one in an oxide, this method's HSE06 missed by 0.09 eV on average and by at most 0.42, so close levels or spins may be in the wrong order, and 14 of the 60 came out metastable or at or beyond a band's edge. Against 18 measured binding energies HSE06 missed by 0.21 eV on average and by at most 0.74, nearly always binding too strongly. Other functionals' values weren't checked against measurements. Levels in wide-gap oxides and nitrides are probably less sure, since they move with the share of exact exchange. The large cell moved about 95% of r²SCAN's levels and bindings by 0.09 eV or less, though it tends to move a layered host's further. Searching 61 defects again, with three times the random moves, found a lower state in HSE06 for 5 of them, by 0.2 to 0.5 eV, and at 7 of 183 stable charges.", "definitions": "The two parts are nearest neighbours of their kinds of site, and an interstitial lies beside its partner or on an atom beside it. A binding energy is the separate parts' energy less the pair's, so it's positive where they attract. At a fixed charge the parts share it in the cheapest way that their counted states allow, which may leave a hole (h⁺) or an electron (e⁻) to the crystal. At a given Fermi level each has its own stable charge, and electrons come and go at that level. A neutral defect is the lowest of its neutral state and its charged ones with their carriers given to the crystal, at the band's edge or self-trapped. Each charge has the lowest sites, shape and spin that were found for it, so a level may join states on unlike sites. Levels are thermodynamic. Stable charges, structures and unlabelled values are HSE06's. A level at or just beyond an edge is of a localised state, and may lie inside the real gap, above all where HSE06's is too narrow. Another functional's values are for the same charges, from its own valence band, and may lie outside its own gap. They're left out where no such state was obtained in it, or its lowest isn't counted. A state isn't counted if a carrier has over 30% of its weight spread on the far half of the atoms, so shallow, hydrogen-like levels are missing, and such a donor or acceptor shows as charged across the gap. Nor is one in which the host breaks down at an extreme charge, by joining its anions with more holes than the parts bring or by further atoms leaving their sites, though most that have a milder charge's shape do count, as do most pairs with v_O at +2. Such states weren't searched in full. Where a note says that a state is so much lower as another defect, with its parts further apart or in a distorted cell, that is before any charge correction. A state's energy is its cell's less the perfect cell's, with its electrons exchanged at the valence band's top and no reservoir for its atoms. Its nearest atoms are in Å from its middle. An atom's moment is the spin in its share of the cell, which can be a neighbour's dangling bond's. A small v is a vacancy.", "notes_with_values_in_HSE06_unless_they_name_another_method": ["Some of these results are doubtful; see the notes after them."], "band_gap_eV": {"HSE06": 6.59, "PBE0": 7.34, "r2SCAN": 5.61}, "binding_energies": {"at_fixed_charge": [{"reaction": "C_N(0) + O_N(+1) → C_N–O_N(+1)", "binding_eV": {"HSE06": 0.11, "PBE0": 0.11, "r2SCAN": 0.12, "r2SCAN_in_the_large_cell": 0.11}}, {"reaction": "C_N(-1) + O_N(+1) → C_N–O_N(0)", "binding_eV": {"HSE06": 0.95, "r2SCAN": 0.94}}, {"reaction": "C_N(-1) + O_N(-1) → C_N–O_N(-2)", "binding_eV": {"HSE06": -0.34, "PBE0": -0.34, "r2SCAN": -0.34, "r2SCAN_in_the_large_cell": -0.36}}], "by_fermi_level_in_HSE06": [{"fermi_level": "the valence band's top", "reaction": "C_N(+1) + O_N(+1) + e⁻ → C_N–O_N(+1)", "binding_eV": {"HSE06": 0.0}}, {"fermi_level": "mid-gap", "reaction": "C_N(-1) + O_N(+1) → C_N–O_N(0)", "binding_eV": {"HSE06": 0.95}}, {"fermi_level": "the conduction band's bottom", "reaction": "C_N(-1) + O_N(-3) → C_N–O_N(-2) + 2 e⁻", "binding_eV": {"HSE06": -1.16}}], "between_neutral_defects_in_HSE06": {"binding_eV": {"HSE06": 2.93}, "with_their_carriers_in_the_crystal": []}}, "stable_charges_in_HSE06": [1, 0, -2], "charge_transition_levels": [{"transition": "(+1/0)", "above_valence_band_eV": {"HSE06": 1.83, "r2SCAN": 1.24}, "below_conduction_band_in_HSE06_eV": 4.76}, {"transition": "(0/-2)", "above_valence_band_eV": {"HSE06": 5.18, "r2SCAN": 4.52}, "below_conduction_band_in_HSE06_eV": 1.41}], "levels_of_metastable_charges_between": [{"transition": "(0/-1)", "above_valence_band_eV": {"HSE06": 5.63, "r2SCAN": 4.88}, "below_conduction_band_in_HSE06_eV": 0.96}, {"transition": "(-1/-2)", "above_valence_band_eV": {"HSE06": 4.73, "r2SCAN": 4.16}, "below_conduction_band_in_HSE06_eV": 1.85}], "parts_alone": {"C_N": {"stable_charges_in_HSE06": [1, 0, -1], "charge_transition_levels": [{"transition": "(+1/0)", "above_valence_band_eV": {"HSE06": 0.11, "PBE0": 0.48, "r2SCAN": -0.35, "r2SCAN_in_the_large_cell": -0.35}, "below_conduction_band_in_HSE06_eV": 6.48}, {"transition": "(0/-1)", "above_valence_band_eV": {"HSE06": 2.67, "PBE0": 3.06, "r2SCAN": 2.07, "r2SCAN_in_the_large_cell": 2.07}, "below_conduction_band_in_HSE06_eV": 3.92}]}, "O_N": {"stable_charges_in_HSE06": [1, -1, -3], "charge_transition_levels": [{"transition": "(+1/-1)", "above_valence_band_eV": {"HSE06": 4.54, "PBE0": 4.93, "r2SCAN": 3.88, "r2SCAN_in_the_large_cell": 3.87}, "below_conduction_band_in_HSE06_eV": 2.05}, {"transition": "(-1/-3)", "above_valence_band_eV": {"HSE06": 6.18, "PBE0": 6.58, "r2SCAN": 5.52, "r2SCAN_in_the_large_cell": 5.56}, "below_conduction_band_in_HSE06_eV": 0.41}], "levels_of_metastable_charges_between": [{"transition": "(+1/0)", "above_valence_band_eV": {"HSE06": 4.65, "PBE0": 5.04, "r2SCAN": 3.91, "r2SCAN_in_the_large_cell": 3.9}, "below_conduction_band_in_HSE06_eV": 1.94}, {"transition": "(0/-1)", "above_valence_band_eV": {"HSE06": 4.43, "PBE0": 4.82, "r2SCAN": 3.85, "r2SCAN_in_the_large_cell": 3.84}, "below_conduction_band_in_HSE06_eV": 2.16}, {"transition": "(-1/-2)", "above_valence_band_eV": {"HSE06": 6.37, "PBE0": 6.77, "r2SCAN": 5.7, "r2SCAN_in_the_large_cell": 5.75}, "below_conduction_band_in_HSE06_eV": 0.22}, {"transition": "(-2/-3)", "above_valence_band_eV": {"HSE06": 6.0, "PBE0": 6.38, "r2SCAN": 5.34, "r2SCAN_in_the_large_cell": 5.36}, "below_conduction_band_in_HSE06_eV": 0.59}]}}, "states": [{"method": "HSE06", "charge": 2, "stable_for_fermi_levels_eV": null, "net_spin_μB": 2, "structure": "One C lies on a 3-fold site of N, with 3 Si at 1.80 to 1.82 Å. One O lies on a 3-fold site of N, with 3 Si at 1.76 to 1.79 Å. Those two atoms are 2.80 Å apart. Its largest moments, in μB, are 0.80 on C and 0.62 on N.", "energy_eV": {"HSE06": -47.598}, "of_which_Kumagai_Oba_correction_eV": 0.889}, {"method": "HSE06", "charge": 1, "stable_for_fermi_levels_eV": [0.0, 1.83], "net_spin_μB": 1, "structure": "One C lies on a 3-fold site of N, with 3 Si at 1.79 to 1.82 Å. One O lies on a 3-fold site of N, with 3 Si at 1.76 to 1.80 Å. Those two atoms are 2.80 Å apart. Its largest moments, in μB, are 0.79 on C.", "energy_eV": {"HSE06": -48.233}, "of_which_Kumagai_Oba_correction_eV": 0.264, "nearest_atoms": ["C -0.03 -0.69 1.21", "O 0.03 0.69 -1.21", "Si 0.97 1.97 -1.98", "Si -0.43 0.89 0.49", "Si -0.37 -0.89 -1.97", "Si 0.97 -2.00 0.46", "Si -0.40 -0.85 2.99"], "next_state_found": {"method": "HSE06", "higher_by_eV": {"HSE06": 0.06}, "net_spin_μB": 1, "structure": "One C lies on a 3-fold site of N, with 3 Si at 1.78 to 1.82 Å. One O lies on a 3-fold site of N, with 3 Si at 1.76 to 1.79 Å. Those two atoms are 2.81 Å apart. Its largest moments, in μB, are 0.78 on C."}}, {"method": "HSE06", "charge": 0, "stable_for_fermi_levels_eV": [1.83, 5.18], "net_spin_μB": 0, "structure": "One C lies on a 3-fold site of N, with 3 Si at 1.71 to 1.76 Å. One O lies on a 3-fold site of N, with 3 Si at 1.73 to 1.87 Å. Those two atoms are 2.86 Å apart.", "energy_eV": {"HSE06": -46.401}, "of_which_Kumagai_Oba_correction_eV": 0, "nearest_atoms": ["C -0.07 -0.69 -1.25", "O 0.07 0.69 1.25", "Si -0.40 -0.92 0.41", "Si -0.35 0.83 2.92", "Si -0.41 0.85 -2.01", "Si 0.95 -1.91 -2.00", "Si 0.96 1.94 0.40"]}, {"method": "HSE06", "charge": -1, "stable_for_fermi_levels_eV": null, "net_spin_μB": 1, "structure": "One O lies on a 3-fold site of N, with 2 Si at 1.63 to 1.66 Å. One C lies on a 3-fold site of N, with 3 Si at 1.74 Å. Those two atoms are 2.80 Å apart. Its largest moments, in μB, are 0.62 on Si.", "energy_eV": {"HSE06": -40.77}, "of_which_Kumagai_Oba_correction_eV": 0.273}, {"method": "HSE06", "charge": -2, "stable_for_fermi_levels_eV": [5.18, 6.59], "net_spin_μB": 0, "structure": "One O lies between the sites, with 2 Si at 1.58 to 1.71 Å. One C lies on a 3-fold site of N, with 3 Si at 1.75 to 1.80 Å. A 3-fold site of N is empty, 1.24 Å from the O and 2.68 Å from the C. Those two atoms are 3.46 Å apart. Of the host's other atoms, these have drawn together: Si–Si from 2.96 to 2.45 Å.", "energy_eV": {"HSE06": -36.035}, "of_which_Kumagai_Oba_correction_eV": 1.008, "nearest_atoms": ["O 0.89 0.87 0.81", "C -0.73 -1.10 -1.53", "Si 0.14 0.00 2.07", "Si 0.54 2.11 -0.12", "Si -1.09 -1.03 0.23", "Si 0.21 0.13 -2.35", "Si -1.09 -2.61 -2.36", "O 1.71 -0.40 2.66", "O 2.05 2.73 -0.21"], "next_state_found": {"method": "HSE06", "higher_by_eV": {"HSE06": 0.04}, "net_spin_μB": 0, "structure": "One O lies between the sites, with 2 Si at 1.57 to 1.68 Å. One C lies on a 3-fold site of N, with 3 Si at 1.75 to 1.76 Å. A 3-fold site of N is empty, 1.22 Å from the O and 3.74 Å from the C. Those two atoms are 2.82 Å apart."}}, {"method": "HSE06", "charge": -3, "stable_for_fermi_levels_eV": null, "net_spin_μB": 1, "structure": "One O lies between the sites, with 2 Si at 1.61 to 1.68 Å. One C lies on a 3-fold site of N, with 3 Si at 1.74 to 1.77 Å. A 3-fold site of N is empty, 1.57 Å from the O and 3.72 Å from the C. Those two atoms are 2.72 Å apart. Its largest moments, in μB, are 0.22 on Si, 0.21 on Si and 0.18 on Si.", "energy_eV": {"HSE06": -28.798}, "of_which_Kumagai_Oba_correction_eV": 2.264}, {"method": "HSE06", "charge": -4, "stable_for_fermi_levels_eV": null, "net_spin_μB": 0, "structure": "One C lies on a 3-fold site of N, with 3 Si at 1.74 to 1.83 Å. One O lies between the sites, with 2 Si at 1.74 to 1.76 Å. A 3-fold site of N is empty, 2.60 Å from the C and 2.02 Å from the O. Those two atoms are 3.25 Å apart. Of the host's other atoms, these have drawn together: Si–Si from 3.04 to 2.37 Å.", "energy_eV": {"HSE06": -22.301}, "of_which_Kumagai_Oba_correction_eV": 3.966}], "search": {"charges_tried": [-4, -3, -2, -1, 0, 1, 2, 3, 4], "r2SCAN_relaxations_in_the_small_cell": 531, "r2SCAN_relaxations_in_the_main_cell": 61, "HSE06_relaxations": 40}, "host_crystal": {"lattice": "relaxed in r²SCAN", "primitive_cell_Å": ["0.0000 0.0000 4.8561", "4.4422 2.7507 0.0000", "-4.4422 2.7507 0.0000"], "atoms_Å": ["Si -2.8714 3.5795 4.8557", "Si 2.8714 1.9219 2.4276", "Si 2.8714 3.5795 4.8557", "Si -2.8714 1.9219 2.4276", "O 0.0000 1.1598 0.2482", "O 0.0000 4.3416 2.6763", "N -2.5025 3.4336 3.1812", "N 2.5025 2.0679 0.7531", "N 2.5025 3.4336 3.1812", "N -2.5025 2.0679 0.7531"], "static_permittivity_in_r2SCAN_xx_yy_zz": [5.3, 6.1, 6.4], "supercells": {"small": {"atoms": 80, "nearest_image_Å": 10.4}, "main": {"atoms": 160, "nearest_image_Å": 13.5, "matrix": [[-2, 2, 1], [-2, -2, -1], [0, -2, 1]], "k_point": [0.23, 0.27, -0.25]}, "large": {"atoms": 320, "nearest_image_Å": 17.2}}}, "notes_on_the_results": {"notes_with_values_in_HSE06_unless_they_name_another_method": ["C_N–O_N(0) was, in r²SCAN, 0.13 eV lower with its parts further apart, which isn't counted.", "C_N–O_N(0) was, in HSE06, 0.23 eV lower with its parts further apart, which isn't counted.", "C_N–O_N(-1) was, in r²SCAN, 0.38 eV lower with its parts further apart, which isn't counted.", "C_N–O_N(-1) was, in HSE06, 0.41 eV lower with its parts further apart, which isn't counted.", "O_N(-3) has more electrons than such parts usually hold, near the conduction band, so some may be the host's own."]}, "run_times": ["search of many r²SCAN relaxations, four at a time, in the small cell, 13 runs (80 atoms): 550 to 1,636 s each on 16 vCPUs (AMD EPYC, Intel Xeon).", "r²SCAN relaxation, in the main cell, 62 runs: 28 to 260 s each on 8 vCPUs (AMD EPYC, Intel Xeon).", "HSE06 band edges, in the primitive cell (10 atoms): 25 s on 32 vCPUs (AMD EPYC).", "r²SCAN band edges, in the primitive cell, 2 runs (10 atoms): 5 to 22 s each on 32 vCPUs (AMD EPYC).", "HSE06 relaxation, in the main cell, 39 runs: 5 to 16 s each on one H100.", "r²SCAN relaxation, in the large cell, 4 runs: 4 to 8 s each on one H100.", "PBE0 relaxation, in the main cell, 4 runs: 5 to 8 s each on one H100.", "PBE0 band edges, in the primitive cell (10 atoms): 18 s on 32 vCPUs (AMD EPYC).", "HSE06 relaxation, in the main cell, 2 runs: 131 to 334 s each on 16 vCPUs (Intel Xeon).", "HSE06 band edges, in the primitive cell (10 atoms): 46 s on 16 vCPUs (Intel Xeon).", "PBE0 band edges, in the primitive cell (10 atoms): 26 s on 16 vCPUs (Intel Xeon)."]}